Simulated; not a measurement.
{"formula": "AgAu5Zn6", "space_group": "Immm", "property": "optical response and colour of a metal", "method": {"name": "r²SCAN", "program": "dft", "known_error": "In our tests on 21 metals, its reflectance near 633 nm missed the measured one by 4 percentage points in the median, but by 19 to 28 in copper, TiN and AuAl₂, and in an earlier test by 38 in VN."}, "notes": ["The spectrum is that of independent particles, without local fields or spin–orbit coupling. The free electrons' damping isn't calculated, but taken as 0.1 eV. The transitions between bands are smeared by 0.1 eV, and their lifetimes, which would smooth peaks and dips, are left out.", "A reflectance is a flat surface's at normal incidence, and the colour is that of its mirror reflection in daylight. They and ε are means over polarisations. The film is free-standing and has that mean ε, and the sunlight is AM1.5G. The sphere is far smaller than the wavelength, and a value for a range is a mean over photon energy. The dip is the lowest clear local minimum from 390 to 750 nm, and its place is only rough.", "r²SCAN puts the filled d bands of Au too high, so any transitions from them begin too low, in a true metal by some tenths of an eV.", "The lowest plasmon is taken as the first energy at which ε₁ rises through zero with an ε₂ under 2, or under 5 if that zero is sharp."], "values": {"unscreened_plasma_energy_of_free_electrons_eV": 8.47, "least_unscreened_plasma_energy_over_polarisations_eV": 8.29, "polarisation_of_plasmon_and_onset": "none, as they are those of the mean ε", "lowest_plasmon_eV": null, "interband_onset_eV": null, "reflectance_percent": {"450 nm": 65, "550 nm": 66, "633 nm": 73, "650 nm": 75}, "permittivity_at_633_nm": {"ε1": -13, "ε2": 11}, "dip_in_reflectance": {"wavelength_nm": 430, "reflectance_percent": 65}, "interband_ε2": {"0.5 eV": 68, "0.75 eV": 26, "1 eV": 11, "1.25 eV": 6.1, "1.5 eV": 4.5, "2 eV": 10, "3 eV": 10, "5 eV": 3.4}, "plasmonic_quality_−ε1/ε2_at_633_nm": 1.2, "colour_CIELAB": {"L*": 86, "a*": 3, "b*": 2, "C*": 3}, "sunlight_absorbed_by_an_opaque_piece_percent": 18, "daylight_through_a_10_nm_film_percent": 30, "width_of_hyperbolic_range_eV": 0.0, "absorption_of_a_small_sphere_in_water_um2_per_um3": {"400 to 700 nm": 17, "700 to 1350 nm": 1.3}, "mean_interband_ε2_from_800_to_2500_nm": 18}, "structure": {"cell": {"a": 4.402, "b": 6.453, "c": 13.192}, "sites": [["Ag", "2a", 0, 0, 0], ["Au", "2d", 0.5, 0, 0.5], ["Au", "4i", 0, 0, 0.3291], ["Au", "4j", 0.5, 0, 0.1582], ["Zn", "4h", 0, 0.24, 0.5], ["Zn", "8l", 0, 0.2549, 0.1684]], "relaxed_in": "r²SCAN", "starting_structure": "a calculated one from the Alexandria database"}, "ground_state": {"method": "r²SCAN", "program": "dft", "energy_above_hull_meV_per_atom": 7, "magnetic_order": "none"}, "notes_on_the_results": {"notes": ["The free electrons' plasma energy is 8.47 eV (8.5 along a, 8.6 along b and 8.3 along c). The mean ε₁ first rises through zero at 6.46 eV, but with an ε₂ of 3.2 that is too damped to count as a plasmon. With such a loss a zero counts only if its width is under a fifth of its energy, and this one's width is more than that energy. The mean ε has no plasmon up to 22 eV.", "Up to 8 eV, the mean ε₂ of the transitions between bands has a local peak of 12 at 2.4 eV. It is already over 1 at 0.3 eV, the lowest energy that is looked at, so no onset is given.", "At 633 nm, depending on the polarisation, it reflects 75% along a, 71% along b and 72% along c, a contrast of 4 points.", "Between 0.5 and 5 eV, a small sphere of it in water absorbs with its most prominent peak at 4.87 eV, where its cross-section for each volume is 131 μm² per μm³ and ε is −2.4 + 3.3i. The sphere's plasmon needs ε₁ near −3.5 and a small ε₂.", "From 6.40 eV to 6.52 eV, ε₁ is negative for one polarisation and positive for another. But to count as hyperbolic it has to be larger in size than ε₂ in both, and no such range is 0.05 eV wide. Within that stretch it comes nearest at 6.46 eV, where ε is −0.01 + 3.2i along a, −0.05 + 3.1i along b and 0.06 + 3.1i along c."]}, "run_times": {"this_property": ["r²SCAN single point with independent-particle optics (12 atoms, 320 k-points, 160-point k-mesh for the optics, 153 bands, k·p interpolation between the k-points): 3.2 min on 4 vCPUs (AMD EPYC)."]}}